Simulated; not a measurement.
{"formula": "ZnSnSb2", "space_group": "I-42d", "property": "effective masses", "method": {"name": "r²SCAN+rVV10 without spin–orbit coupling or phonons, as the bare bands' conductivity masses, averaged over each edge's carriers at 300 K", "program": "The DFT code and BoltzTraP2 26.3.1"}, "notes": ["A carrier's mass is the harmonic mean over directions.", "The distance to the next band is the least at one k-point, among the states within 0.1 eV of the edge.", "A density-of-states mass gives the effective density of states at 300 K, and can lie under the conductivity mass where a band isn't parabolic.", "Spin–orbit coupling on its heavy atoms can change the masses markedly.", "Spin–orbit coupling splits a degenerate valence top, and can make the holes' density-of-states mass lighter.", "The remaining notes are on the crystal's structure and ground state.", "With spin–orbit coupling a gap in r²SCAN+rVV10 is usually too narrow, so it needn't be nearer the real one than the gap without."], "caution": "Some of these results are doubtful; see the notes after them.", "structure": {"cell": {"a": 6.28, "c": 12.601}, "sites": [["Zn", "4a", 0, 0, 0], ["Sn", "4b", 0, 0, 0.5], ["Sb", "8d", 0.2233, 0.25, 0.125]], "relaxed_in": "r²SCAN+rVV10", "starting_structure": "a calculated one from the Materials Project"}, "values": {"electron_mass_mₑ": 0.028, "electron_masses_by_direction_mₑ": {"in the ab plane": 0.027, "along c": 0.029}, "electron_density_of_states_mass_mₑ": 0.023, "effective_density_of_conduction_states_at_300_K_per_cm3": 8.6e+16, "conduction_bottom_at": "Γ", "distance_to_the_next_conduction_band_eV": 0.54, "hole_mass_mₑ": 0.27, "hole_masses_by_direction_mₑ": {"in the ab plane": 0.26, "along c": 0.28}, "hole_density_of_states_mass_mₑ": 0.86, "effective_density_of_valence_states_at_300_K_per_cm3": 2e+19, "valence_top_at": "Γ", "distance_to_the_next_valence_band_eV": 0.0}, "measured": ["Measured on ZnSnSb2 (phase not stated): electron mass 0.025 m_e (300 K).", "Measured on ZnSnSb2 (phase not stated): electron mass 0.025 m_e (300 K, same value at 77 K).", "Measured: hole mass 0.25 m_e (300 K, third valence band (p3)).", "Measured: hole mass 0.031 m_e (300 K, second valence band (p2)).", "Measured: hole mass 0.25 m_e (valence band B).", "Measured: hole mass 0.031 m_e (valence band A)."], "ground_state": {"method": "r²SCAN+rVV10", "program": "dft", "energy_above_hull_meV_per_atom": 0, "magnetic_order": "none"}, "notes_on_the_results": {"notes": ["Two bands meet at the valence top.", "The remaining notes are on the crystal's structure and ground state.", "In r²SCAN+rVV10, a gap as narrow as this crystal's is often half the real one, or less."], "on_the_method": {"known_error": "Spin–orbit coupling takes much of this crystal's gap, so these masses can be far off, which our tests don't cover."}}, "run_times": {"this_property": ["r²SCAN+rVV10 single point with band energies (8 atoms, 5×5×5 k-mesh, bands at 27 k-points): 27 s on 4 vCPUs (AMD EPYC).", "r²SCAN+rVV10 single point with band energies, 5 runs (8 atoms, 5×5×5 k-mesh): from 24 s (bands at 125 k-points) to 45 s (bands at 320 k-points) on 16 vCPUs, summing to 3.0 min.", "BoltzTraP2, band interpolation and Boltzmann transport (8 atoms, 5 bands, 618 irreducible k-points): 14 s on 4 vCPUs (AMD EPYC).", "Together these used 50 vCPU-minutes."]}}